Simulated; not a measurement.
{"formula": "Ba2NpTiO6", "space_group": "Fm-3m", "property": "electric field gradients and quadrupole couplings", "method": {"name": "r²SCAN+U (U = 1 eV on Np and 1.4 eV on Ti)", "program": "dft", "known_error": "In our tests on 74 crystals, none a known magnet or with a U, 83 quadrupole couplings lay typically 10% from the measured ones, but small ones can be far off, and in four salts with nearly degenerate d orbitals Fe's Mössbauer splittings were mostly 1.6 to 3 times too large."}, "notes": ["The gradients are for atoms at rest. Vzz is the tensor's principal value of largest size. A coupling is the size of eQVzz/h, for the isotope's tabulated quadrupole moment Q (Stone, IAEA, INDC(NDS)-0833, 2021).", "Spin–orbit coupling is left out, which can move the gradients at and beside Np. In our tests it moved some heavy elements' by next to nothing, and Bi's in Bi₂Se₃ by over half.", "The gradients are those of the magnetic state, whose order, uneven filling of the orbitals or slight distortion can give a site a gradient or an asymmetry that the structure's symmetry forbids. Where it makes a site's atoms differ, the largest is given. An NQR line leaves out the hyperfine field of that order, which would split it.", "The remaining notes are on the crystal's structure and ground state.", "The ground state's moments on neptunium are the spins alone, without the orbital moments that spin–orbit coupling brings. The real moments on neptunium, and their order, may be quite different, or they may vanish.", "With spin–orbit coupling a gap in r²SCAN+U is usually too narrow, so it needn't be nearer the real one than the gap without.", "r²SCAN+U can choose the wrong magnetic order, or give one to a crystal that really has none."], "caution": "The crystal's structure or ground state is in some doubt; see the notes after the results.", "values": {"sites": {"Ba": {"Vzz_1e21_V_per_m2": 0.0}, "Np": {"Vzz_1e21_V_per_m2": null}, "Ti": {"Vzz_1e21_V_per_m2": 0.0}, "O": {"Vzz_1e21_V_per_m2": 0.72, "asymmetry": 0.0, "Vzz_axis": "along ⟨100⟩ (towards a neighbouring Ti)", "isotope": "17O", "quadrupole_coupling_size_MHz": 0.445, "highest_NQR_line_MHz": 0.133}}}, "structure": {"cell": {"a": 8.414}, "sites": [["Ba", "8c", 0.25, 0.25, 0.25], ["Np", "4a", 0, 0, 0], ["Ti", "4b", 0.5, 0.5, 0.5], ["O", "24e", 0.2644, 0, 0]], "relaxed_in": "r²SCAN+U (U = 1 eV on Np and 1.4 eV on Ti)", "starting_structure": "a calculated one from the Open Quantum Materials Database"}, "ground_state": {"method": "r²SCAN+U", "program": "dft", "energy_above_hull_meV_per_atom": 13, "magnetic_order": "antiferromagnetic"}, "notes_on_the_results": {"notes": ["In 10²¹ V/m², Vzz comes out as −0.04 (asymmetry 0.00) at Np. That isn't given as a value, since the f shell may be partly filled, and this calculation can't be relied on for which of its orbitals are filled.", "Among the atoms of O, Vzz lies along 3 different directions.", "By Löwdin's projections, O's p orbital along the axis of Vzz holds 1.60 electrons, and the two across it 1.66 each on average. These counts move charge from anions to cations, so they compare only between sites with like neighbours, and to about 0.03 electron. In our tests an imbalance of under 0.2 electron followed the gradient poorly.", "The remaining notes are on the crystal's structure and ground state.", "The electrons with a U may settle in several states, and this is the lowest that a search found in this cell."]}, "run_times": {"this_property": ["r²SCAN+U single point with electric field gradients (20 atoms, 256 k-points, spin-polarised): 39 s on 16 vCPUs (Intel Xeon).", "r²SCAN+U single point (20 atoms, 256 k-points, spin-polarised): 53 s on 16 vCPUs (Intel Xeon).", "Together these used 25 vCPU-minutes."]}}